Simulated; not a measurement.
{"formula": "C12H11ClN2O", "space_group": "P2_1", "property": "orbital make-up of the electronic states", "method": {"name": "r²SCAN+rVV10, with Löwdin's projections of the states", "program": "our DFT code", "known_error": "In our tests on 61 crystals, our DFT code and VASP agreed within 0.05 eV on a centre and 1 point on a share nine times in ten, but another choice of orbitals often changes a share by 10 to 60% of itself, and typically moves a centre by 0.1 eV, or by 0.3 for an early metal's d and 0.7 for a metal's p."}, "notes": ["Our DFT code projects the states on free atoms' orbitals, made orthogonal by Löwdin's method, and our own script averages over energy, so counts and shares are approximate.", "A shell's centre is the mean energy of the middle 80% of its filled states, over all its element's atoms, and its marks are the means around their 10% and 90% points. Its count includes its share of the bonds, so a formally empty shell has one too.", "What a shell has below the lowest energy that is counted, as in the 2s bands of N, O and F, is left out, so its count can be short.", "Energies are from the valence-band top, and states are counted down to −12 eV. A shell may have gaps between its marks, so its centre is a mean and needn't be a level. Weight in a distant band can pull a mark far out, and the centre too.", "The shares of the highest filled and the lowest empty state are means over any states that are degenerate with them. Those within 0.3 eV can differ, since a flatter band nearby can outweigh that state.", "The rest of the states lies in shells that aren't named, such as most elements' outer s, or in no orbital, as between the atoms.", "The remaining notes are on the crystal's structure and ground state.", "In a crystal of molecules, the gap in r²SCAN+rVV10 was typically 35 to 45% narrower than by G₀W₀ in our tests."], "caution": "The crystal's structure or ground state is in some doubt; see the notes after the results.", "values": {"filled_shells": {"C 2p": {"electrons_per_atom": 2.7, "centre_eV": -4.63, "lower_mark_eV": -9.0, "upper_mark_eV": -0.9}, "H 1s": {"electrons_per_atom": 0.7, "centre_eV": -5.33, "lower_mark_eV": -9.6, "upper_mark_eV": -2.8}, "O 2p": {"electrons_per_atom": 4.7, "centre_eV": -2.74, "lower_mark_eV": -6.5, "upper_mark_eV": -0.2}, "N 2p": {"electrons_per_atom": 3.3, "centre_eV": -4.81, "lower_mark_eV": -9.9, "upper_mark_eV": -0.4}, "Cl 3p": {"electrons_per_atom": 5.1, "centre_eV": -2.91, "lower_mark_eV": -6.1, "upper_mark_eV": -1.0}}, "shares_within_0.3_eV_of_the_valence_band_top_percent": {"C 2p": 38, "O 2p": 30, "N 2p": 21, "Cl 3p": 6, "H 1s": 2, "the rest": 2}, "shares_within_0.3_eV_of_the_conduction_band_bottom_percent": {"C 2p": 55, "N 2p": 37, "O 2p": 2, "H 1s": 1, "the rest": 5}, "shares_of_the_highest_filled_state_percent": {"O 2p": 34, "C 2p": 33, "N 2p": 29, "H 1s": 3, "Cl 3p": 1, "the rest": 1}, "shares_of_the_lowest_empty_state_percent": {"C 2p": 53, "N 2p": 38, "H 1s": 2, "O 2p": 1, "Cl 3p": 1, "the rest": 5}}, "structure": {"cell": {"a": 6.887, "b": 6.885, "c": 11.138, "beta": 97.41}, "sites": [["C", "2a", 0.0323, -0.001, 0.1711], ["C", "2a", 0.0094, 0.7007, 0.8521], ["C", "2a", 0.065, 0.3401, 0.3977], ["C", "2a", 0.1472, 0.3495, 0.1813], ["C", "2a", 0.1107, 0.373, 0.5212], ["C", "2a", 0.197, 0.3825, 0.3161], ["C", "2a", 0.2305, 0.9308, 0.2238], ["C", "2a", 0.1915, 0.7519, 0.9059], ["C", "2a", 0.2901, 0.4546, 0.5661], ["C", "2a", 0.3776, 0.4611, 0.3645], ["C", "2a", 0.3381, 0.6062, 0.9347], ["C", "2a", 0.424, 0.5, 0.4873], ["H", "2a", 0.0063, 0.3339, 0.5821], ["H", "2a", 0.0766, 0.7794, 0.6365], ["H", "2a", 0.1008, 0.4879, 0.138], ["H", "2a", 0.2277, 0.7751, 0.2394], ["H", "2a", 0.2801, 0.305, 0.1444], ["H", "2a", 0.2314, 0.9013, 0.9279], ["H", "2a", 0.279, 1.0036, 0.3094], ["H", "2a", 0.3377, 0.9632, 0.1621], ["H", "2a", 0.3275, 0.4807, 0.6623], ["H", "2a", 0.3739, 0.3101, 0.9367], ["H", "2a", 0.4351, 1.064, 0.4811], ["O", "2a", 0.4886, 0.1317, 0.0189], ["N", "2a", 0.1001, 0.3638, 0.8568], ["N", "2a", 0.2778, 0.4207, 0.9057], ["Cl", "2a", 0.4466, 1.0125, 0.7298]], "relaxed_in": "r²SCAN+rVV10", "starting_structure": "a measured one from the Crystallography Open Database"}, "ground_state": {"method": "r²SCAN+rVV10", "program": "our DFT code", "energy_above_hull_meV_per_atom": 252, "magnetic_order": "none"}, "notes_on_the_results": {"notes": ["The remaining notes are on the crystal's structure and ground state.", "The crystal's relaxation moved far from the starting structure.", "Its volume ends 8% smaller than in the measured structure from which it began. The calculation leaves out thermal and zero-point expansion."]}, "run_times": {"this_property": ["Our DFT code, r²SCAN+rVV10 single point with density of states (54 atoms, 48 k-points, 320-point k-mesh for the density of states): 2.2 min on 16 vCPUs (AMD EPYC)."]}}